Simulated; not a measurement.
{"title": "The residual resistivity of amorphous Ru54W36C10", "composition, at.%": {"Ru": 54.3, "W": 35.7, "C": 10.0}, "series": ["The residual resistivity of amorphous Ru–W–C with Ru:W about 3:2", "The residual resistivity of amorphous Ru–W–C with about 10 at.% C"], "method": "The Kubo–Greenwood formula, summed by our own script on the levels and velocities of plane-wave PAW DFT in VASP 6.6.1, in r²SCAN, PBEsol and LDA, all on structures that PBEsol relaxed at 520 eV on 2×2×2 k-points. Each method has one self-consistent run on each cell, on 8 other inequivalent k-points, at 400 eV, with a Gaussian smearing of 0.1 eV and the PBE PAW datasets C, Ru and W. The runs have no spin, and no moments were tried. A periodic cell conducts perfectly by itself, so each one's conductivity, as a mean over directions, was summed with an added scattering rate η of 0.1 to 0.5 eV (a Lorentzian's half width), and fitted to 1/(ρ + aη) + cη. The result is the cells' mean ρ, and the extrapolation is our own. The atoms are at rest, so it leaves out phonons, as well as grain boundaries, surfaces, spin–orbit coupling and localisation beyond the cell.", "structures found by": "Three glasses of 140 atoms in a cube were quenched on the learned potential PET-MAD-XS, which has no spin, with every mass set to 40 u. Each random packing was held at 4200 K for 4 ps, cooled to 1260 K at a fixed volume, in 20 ps, and then further at zero pressure. The learned potential PET-MAD relaxed its atoms, and PBEsol then relaxed those and its volume. That is a far faster quench than any real one, and a deposited film may be less dense, differently ordered, partly crystalline or of several phases.", "our tests": "We haven't tested the size of the glass's cell, or the speed of its quench.", "lab check": "This method missed its lab check on glasses. r²SCAN (or PBEsol, for one with moments) was off by a factor of 1.5 on average, where our limit for passing is 1.35, against the measured resistivities of 14 amorphous alloys of transition metals with Si, Al or N. It was too low for 12 of them, and sevenfold too low for the richest in Si. It also put two of Ti with Si in the wrong order, among three pairs that differ only in composition. All were of two elements, only one had N, and none had Cu, Ru, Rh, Ir, B, C, O or two transition metals.", "results": {"r²SCAN": {"the residual resistivity, in µΩ·cm": 128, "the same from each cell alone, µΩ·cm": [121, 139, 123], "the same from η of 0.2 to 0.6 eV, µΩ·cm": 126, "states at the Fermi level, per eV and atom": 0.72}, "PBEsol": {"the residual resistivity, in µΩ·cm": 123, "the same from each cell alone, µΩ·cm": [117, 133, 119], "the same from η of 0.2 to 0.6 eV, µΩ·cm": 122, "states at the Fermi level, per eV and atom": 0.76}, "LDA": {"the residual resistivity, in µΩ·cm": 121, "the same from each cell alone, µΩ·cm": [116, 131, 117], "the same from η of 0.2 to 0.6 eV, µΩ·cm": 120, "states at the Fermi level, per eV and atom": 0.77}}, "the methods' range, as % of their mean": 6, "each element's rough share of the states at the Fermi level within the atoms' spheres, in r²SCAN, %": {"Ru": 67, "W": 31, "C": 1}, "the relaxed cells, in PBEsol": {"density, g/cm³": 14.8, "shortest and typical distance from an atom of the first element to the nearest of the second, Å": {"C–C": [2.7, 3.25], "C–W": [2.01, 2.12], "C–Ru": [1.93, 2.04], "W–W": [2.52, 2.72], "W–Ru": [2.39, 2.55], "Ru–Ru": [2.39, 2.57]}}, "the first cell": {"vectors, Å": [[12.434, 0.0, 0.0], [0.0, 12.434, 0.0], [0.0, 0.0, 12.434]], "atoms, Å": [["C", 8.0, 0.59, 6.79], ["C", 12.1, 7.17, 0.49], ["C", 8.7, 6.36, 3.25], ["C", 2.73, 10.89, 9.62], ["C", 8.85, 6.5, 10.54], ["C", 3.76, 3.86, 11.51], ["C", 0.71, 10.41, 2.16], ["C", 8.31, 1.2, 0.73], ["C", 7.91, 11.94, 3.31], ["C", 5.65, 9.2, 10.72], ["C", 0.07, 3.86, 10.51], ["C", 9.5, 9.34, 2.75], ["C", 7.34, 4.08, 0.61], ["C", 3.86, 8.07, 9.05], ["Ru", 11.86, 7.95, 9.26], ["Ru", 2.35, 2.57, 4.98], ["Ru", 8.9, 4.32, 5.88], ["Ru", 11.41, 4.99, 5.87], ["Ru", 9.48, 8.5, 10.53], ["Ru", 1.57, 1.23, 12.26], ["Ru", 5.25, 6.23, 2.81], ["Ru", 12.14, 11.7, 11.75], ["Ru", 6.11, 8.1, 1.21], ["Ru", 5.01, 7.19, 10.66], ["Ru", 12.06, 0.89, 8.09], ["Ru", 1.36, 11.09, 7.96], ["Ru", 1.05, 9.8, 10.37], ["Ru", 11.02, 8.88, 4.13], ["Ru", 10.53, 0.75, 2.56], ["Ru", 4.42, 10.2, 0.85], ["Ru", 3.79, 9.89, 8.04], ["Ru", 10.18, 0.13, 9.67], ["Ru", 1.01, 8.73, 4.9], ["Ru", 4.94, 11.69, 3.2], ["Ru", 9.34, 2.5, 10.12], ["Ru", 7.07, 8.53, 9.49], ["Ru", 5.04, 3.28, 5.31], ["Ru", 4.66, 6.02, 5.39], ["Ru", 7.13, 2.43, 6.75], ["Ru", 5.73, 4.78, 11.8], ["Ru", 6.82, 2.31, 12.27], ["Ru", 6.28, 8.19, 5.42], ["Ru", 11.08, 0.33, 5.66], ["Ru", 10.12, 6.51, 12.14], ["Ru", 5.7, 11.0, 9.68], ["Ru", 8.33, 10.74, 9.48], ["Ru", 6.93, 1.0, 2.34], ["Ru", 7.99, 0.21, 11.31], ["Ru", 3.18, 4.63, 3.78], ["Ru", 0.45, 8.4, 2.05], ["Ru", 9.18, 11.43, 7.14], ["Ru", 12.28, 6.57, 3.75], ["Ru", 2.6, 10.22, 2.94], ["Ru", 6.76, 9.79, 7.35], ["Ru", 11.82, 5.29, 1.37], ["Ru", 8.9, 9.03, 0.8], ["Ru", 5.57, 1.08, 10.32], ["Ru", 6.22, 4.81, 7.21], ["Ru", 3.7, 0.06, 8.65], ["Ru", 11.56, 10.3, 6.48], ["Ru", 12.02, 1.87, 10.62], ["Ru", 1.7, 5.76, 1.77], ["Ru", 3.22, 2.28, 10.23], ["Ru", 1.74, 10.46, 0.35], ["Ru", 3.86, 0.8, 6.16], ["Ru", 11.59, 8.92, 12.01], ["Ru", 4.79, 10.57, 5.59], ["Ru", 6.97, 10.09, 11.86], ["Ru", 3.25, 0.03, 1.45], ["Ru", 1.17, 0.38, 6.13], ["Ru", 1.78, 4.52, 9.39], ["Ru", 3.06, 6.51, 7.7], ["Ru", 10.87, 3.81, 11.95], ["Ru", 9.55, 6.71, 5.01], ["Ru", 1.53, 7.88, 12.21], ["Ru", 8.69, 4.16, 8.3], ["Ru", 9.82, 10.83, 11.61], ["Ru", 8.77, 11.69, 1.33], ["Ru", 8.55, 0.7, 4.88], ["Ru", 2.37, 10.68, 5.73], ["Ru", 3.64, 7.69, 1.15], ["Ru", 4.43, 1.95, 3.08], ["Ru", 7.16, 10.75, 4.72], ["Ru", 7.45, 7.22, 11.8], ["Ru", 0.26, 1.44, 3.95], ["Ru", 9.74, 11.08, 3.92], ["Ru", 1.55, 6.05, 5.64], ["Ru", 2.04, 2.65, 2.15], ["Ru", 5.99, 0.94, 4.81], ["Ru", 6.74, 3.32, 9.67], ["W", 11.85, 2.73, 1.63], ["W", 2.01, 7.37, 9.77], ["W", 11.35, 3.68, 8.76], ["W", 6.08, 3.76, 2.26], ["W", 8.13, 6.76, 7.09], ["W", 3.56, 12.08, 11.34], ["W", 7.6, 2.99, 4.14], ["W", 11.06, 10.47, 1.69], ["W", 7.74, 0.83, 8.89], ["W", 5.83, 12.25, 0.27], ["W", 0.33, 5.87, 7.91], ["W", 12.41, 2.78, 6.29], ["W", 7.01, 5.59, 4.56], ["W", 5.96, 12.18, 7.26], ["W", 2.57, 0.2, 3.93], ["W", 10.34, 7.33, 2.14], ["W", 8.49, 4.56, 11.42], ["W", 1.46, 3.69, 12.06], ["W", 4.89, 2.45, 8.04], ["W", 8.89, 9.17, 5.65], ["W", 9.54, 8.9, 8.08], ["W", 7.77, 5.89, 1.52], ["W", 11.42, 10.55, 9.02], ["W", 1.27, 0.16, 9.97], ["W", 7.0, 5.92, 9.54], ["W", 0.12, 11.11, 4.11], ["W", 10.03, 6.18, 8.93], ["W", 4.86, 8.97, 3.39], ["W", 5.39, 7.38, 7.81], ["W", 2.02, 2.08, 7.97], ["W", 7.79, 8.21, 3.29], ["W", 0.54, 4.15, 3.8], ["W", 2.73, 7.25, 3.53], ["W", 3.83, 4.6, 1.3], ["W", 12.41, 5.93, 11.02], ["W", 0.56, 0.1, 1.75], ["W", 10.3, 1.08, 12.32], ["W", 6.78, 10.4, 2.08], ["W", 4.39, 4.72, 9.45], ["W", 10.13, 4.81, 3.22], ["W", 3.57, 9.41, 10.91], ["W", 8.95, 2.99, 1.67], ["W", 10.4, 2.56, 4.43], ["W", 11.45, 7.65, 6.4], ["W", 2.99, 5.86, 11.63], ["W", 3.56, 8.33, 5.84], ["W", 3.16, 4.19, 6.81], ["W", 1.25, 8.64, 7.45], ["W", 4.29, 2.18, 0.31], ["W", 9.73, 1.93, 7.27]]}, "run_times": ["melting and quenching, on the learned potential PET-MAD-XS, 3 runs (140 atoms): 1,316 to 1,345 s each on 4 vCPUs (AMD EPYC).", "relaxations with the learned potential PET-MAD, and not DFT, 3 runs (140 atoms): 20 to 22 s each on 4 vCPUs (Intel Xeon).", "PBEsol relaxation, in VASP, 7 runs (140 atoms): 352 to 3,818 s each on 32 vCPUs (AMD EPYC, Intel Xeon).", "r²SCAN single point with optical matrix elements, in VASP, 3 runs (140 atoms): 1,262 to 1,805 s each on 32 vCPUs (AMD EPYC, Intel Xeon).", "PBEsol single point with optical matrix elements, in VASP, 3 runs (140 atoms): 886 to 1,425 s each on 32 vCPUs (AMD EPYC).", "LDA single point with optical matrix elements, in VASP, 3 runs (140 atoms): 812 to 1,603 s each on 32 vCPUs (AMD EPYC)."]}